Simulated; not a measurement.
{"formula": "Sr3Zn2Al7", "space_group": "R-3m", "property": "plasma frequency and Fermi velocity", "method": {"name": "r²SCAN", "program": "The DFT code and BoltzTraP2 26.3.1", "known_error": "In our tests on 28 metals, its plasma frequencies missed the measured ones by 13% in the median and were mostly too high, most of all in the magnets Fe and FeSn, at 1.7 and 2.6 times the measured."}, "notes": ["BoltzTraP2 interpolated the bands from 663 irreducible k-points. The sums over the Fermi surface are at 300 K, without spin–orbit coupling. The plasma frequency is Drude's, unscreened. All electrons are taken to have one mean free path λ, which isn't calculated. Correlations that make electrons heavier are left out."], "structure": {"cell": {"a": 5.777, "c": 26.714}, "sites": [["Sr", "3a", 0, 0, 0], ["Sr", "6c", 0, 0, 0.142], ["Zn", "6c", 0, 0, 0.3353], ["Al", "3b", 0, 0, 0.5], ["Al", "18h", 0.1638, 0.8362, 0.2546]], "relaxed_in": "r²SCAN", "starting_structure": "a calculated one from the Alexandria database"}, "values": {"plasma_frequency_eV": 4.49, "rms_fermi_velocity_1e5_m_per_s": 6.77, "resistivity_times_mean_free_path_1e-16_ohm_m2": 17.9, "lowest_plasma_frequency_eV": 3.72, "highest_plasma_frequency_eV": 4.83, "resistivity_times_mean_free_path_along_best_axis_1e-16_ohm_m2": 15.2, "resistivity_times_mean_free_path_along_worst_axis_1e-16_ohm_m2": 27.6}, "ground_state": {"method": "r²SCAN", "program": "dft", "energy_above_hull_meV_per_atom": 35, "magnetic_order": "none"}, "notes_on_the_results": {"notes": ["The plasma frequency is 4.83 eV in the ab plane and 3.72 along c, with a root mean square of 4.49. On their own k-mesh, these sums have 0.36 states per eV and atom at the Fermi level.", "The resistivity times λ is 15.2 × 10⁻¹⁶ Ω m² in the ab plane and 27.6 along c, with a harmonic mean of 17.9."]}, "run_times": {"this_property": ["r²SCAN single point with band energies (12 atoms, 196 k-points, bands at 40 k-points): 19 s on 4 vCPUs (AMD EPYC).", "r²SCAN single point with band energies, 6 runs (12 atoms, 196 k-points): from 8 s (bands at 320 k-points) to 19 s (bands at 663 k-points) on 16 vCPUs (AMD EPYC), summing to 76 s.", "BoltzTraP2, band interpolation and Boltzmann transport, 4 runs (12 atoms, 5 bands): from 6 s (40 irreducible k-points) to 9 s (663 irreducible k-points) on 4 vCPUs (AMD EPYC), summing to 29 s.", "Together these used 23 vCPU-minutes."]}}